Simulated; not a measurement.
{"formula": "Ag(VO)2(PO4)2", "space_group": "P2_1/c", "property": "refractive index and optical absorption", "method": {"name": "r²SCAN+U by independent particles, moved to HSE06's gap, without excitons, local fields, phonons or spin–orbit coupling", "program": "dft", "known_error": "We have no test on magnets, and in our tests on 54 other crystals with direct gaps over 1.2 eV, it missed the refractive index measured below the gap by 3% on average."}, "notes": ["HSE06 can hold up moments and open a false gap in a compound that is really a metal, as many with one d electron or a mixed valence are.", "The onsets share the error of HSE06's gap. In our tests on seven magnetic oxides of Ti or V, HSE06's gap was 0.9 to 2.2 eV wider than the measured one.", "The remaining notes are on the crystal's structure and ground state.", "r²SCAN+U can choose the wrong magnetic order, or give one to a crystal that really has none.", "A U can give moments to a compound with one d electron that really has none, as it does the metal SrVO₃, and VO₂, whose ions really pair."], "caution": "Some of these results are doubtful; see the notes after them.", "values": {"refractive_index_at_long_wavelengths": 2.01, "electronic_permittivity": 4.04, "refractive_index_at_589_nm": 2.21, "refractive_index_at_589_nm_by_polarisation": {"at 23° from c": 2.1, "at 25° from a": 2.15, "along b": 2.36}, "birefringence_at_long_wavelengths": 0.129, "birefringence_at_589_nm": 0.253, "abbe_number": null, "onset_of_direct_absorption_at_1_per_μm_eV": 2.1, "onset_above_band_gap_eV": 0.04, "onset_of_direct_absorption_at_10_per_μm_eV": 3.17, "direct_absorption_at_589_nm_per_μm": 1.2, "efficiency_of_an_ideal_solar_cell_0.5_μm_thick_by_direct_absorption_percent": 10.6}, "structure": {"cell": {"a": 5.253, "b": 8.12, "c": 16.939, "beta": 92.33}, "sites": [["Ag", "4e", 0.0581, 0.2174, 0.1823], ["V", "4e", 0.1472, 0.6334, 0.5708], ["V", "4e", 0.4636, 0.0329, 0.3514], ["P", "4e", 0.3518, 0.0774, 0.8167], ["P", "4e", 0.3682, 0.235, 0.516], ["O", "4e", 0.1109, 0.0322, 0.8595], ["O", "4e", 0.138, 0.1462, 0.0124], ["O", "4e", 0.1859, 0.6887, 0.1101], ["O", "4e", 0.2298, 0.5764, 0.8203], ["O", "4e", 0.3219, 0.5055, 0.2344], ["O", "4e", 0.3414, 0.1104, 0.4469], ["O", "4e", 0.3473, 0.1359, 0.5937], ["O", "4e", 0.353, 0.2347, 0.3014], ["O", "4e", 0.3813, 0.6737, 0.4855], ["O", "4e", 0.4041, 0.5195, 0.6408]], "relaxed_in": "r²SCAN+U (U = 1 eV on V)", "starting_structure": "a measured one from the Crystallography Open Database"}, "ground_state": {"method": "r²SCAN+U", "program": "dft", "energy_above_hull_meV_per_atom": 0, "magnetic_order": "antiferromagnetic"}, "notes_on_the_results": {"notes": ["Every transition is moved up by 1.37 eV, which makes the least direct gap 2.07 eV, as in HSE06. That is also its band gap, to within 0.02 eV.", "The transition across r²SCAN+U's least direct gap is forbidden or nearly so: its Kane energy 2|p|²/m is under 0.01 eV. The first transition at that point whose mean Kane energy is 1 eV or more lies 2.72 eV higher.", "The polarisations' onsets lie close together: their spread, from where one reaches 1 per μm to where all do, is 0.05 eV.", "Up to 9 eV, the mean ε₂, smoothed, has 7 peaks, of which the lowest in energy and the most prominent are 0.29 at 2.3 eV, 1.8 at 3.2 eV, 3.3 at 4.8 eV and 3.5 at 7.5 eV.", "Light of 589 nm lies above the direct gap, so the index there is the real part of a complex one, which we haven't tested and which can change fast with the wavelength. The mean index rises by 0.0375 from 656 to 486 nm, for an Abbe number of 32.2, which doesn't count, since the crystal absorbs at or near those wavelengths.", "Sunlight (AM1.5G) offers 13.3 mA/cm² above the band gap of 2.06 eV, of which a film 500 nm thick on a mirror, with no reflection at its front, absorbs 6.6. With only the radiative loss of a perfect absorber with that gap, a film's efficiency would be 10.6%. That is as uncertain as the absorption near the edge.", "The shift exceeds the gap that it corrects, so the strength of the absorption near the edge is uncertain. Where that absorption is strong, the index is uncertain too, even at long wavelengths. In a magnet one shift for all transitions is crude, and those within an ion's own shell, which colour many such crystals, are missing."]}, "run_times": {"this_property": ["HSE06 single point with band energies (120 atoms, 3 k-points, bands at 3 k-points, spin-polarised): 17 min on 32 vCPUs (Intel Xeon).", "r²SCAN+U single point with independent-particle optics, 2 runs (120 atoms, 60 k-points, spin-polarised): 18 min (1 k-point for the optics, 227 empty bands) and 5.0 h (403 empty bands) on 32 vCPUs.", "Together these used 178 vCPU-hours."]}}